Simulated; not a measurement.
{"formula": "SrZnSi2", "space_group": "Pnma", "property": "relaxed structure and formation energy", "method": {"name": "r²SCAN", "program": "dft", "known_error": "On alloys and other crystals with few anions or none in our tests, it missed measured formation enthalpies by 0.05 eV per atom and volumes by 1.5% on average. Its competing phases and elements may have used any of our builds. Put on one zero, their energies agreed within 0.13 meV per atom in nine of ten, but about one magnetic run in fifty ended in another state."}, "notes": ["A learned potential took the relaxation's first steps, and DFT finished it. No distortion of lower symmetry was looked for, except any that an order of spins or orbitals brings, so the crystal may be unstable against one.", "The hull is built from a list of measured and predicted phases of these elements, in the same method. Most of those were relaxed by a learned potential and then loosely by DFT, which in a few left the potential's cell as it was.", "The states at the Fermi level are averaged over about 0.1 eV.", "A label such as Sr1 counts that element's sites, in the structure's order.", "The formation energy is relative to fcc Sr (ferromagnetic in r²SCAN, unlike the real metal; the moments lower that metal by about 8 meV per Sr atom), hcp Zn and diamond Si.", "Our list of phases has no other structure of this formula, so none was compared."], "values": {"formation_energy_eV_per_atom": -0.355, "energy_above_hull_meV_per_atom": 50, "cohesive_energy_eV_per_atom": 3.51, "band_gap_eV": 0.0, "states_at_fermi_level_per_eV_per_atom": 0.13, "unenhanced_sommerfeld_coefficient_mJ_per_K2_per_mol_of_atoms": 0.3, "density_g_per_cm3": 4.23, "volume_Å3_per_atom": 20.51, "magnetic_order": "none", "dimensions_of_bonding": 3, "is_polar": false, "nearest_neighbours_Å": {"Si–Si": 2.34, "Zn–Si": 2.54, "Sr–Si": 3.11}, "neighbours": {"Sr1": "9 Si at 3.11 to 3.44 Å and 5 Zn at 3.29 to 3.65 Å [1 more Si at 3.95 Å]", "Sr2": "10 Si at 3.19 to 3.35 Å and 4 Zn (1 at 3.23, 2 at 3.39 and 1 at 3.54 Å)", "Zn1": "4 Si (3 at 2.54 and 1 at 2.64 Å), 2 Zn at 2.93 Å and 4 Sr (1 at 3.29, 2 at 3.37 and 1 at 3.54 Å) [2 more Zn at 3.29 Å]", "Zn2": "5 Si (1 at 2.55, 2 at 2.63 and 2 at 2.66 Å), 5 Sr at 3.23 to 3.65 Å and 2 Zn at 3.29 Å", "Si1": "3 Si (1 at 2.34 and 2 at 2.42 Å) and 6 Sr at 3.11 to 3.44 Å", "Si2": "2 Si at 2.34 and 2.43 Å, 3 Zn (1 at 2.54 and 2 at 2.66 Å) and 4 Sr (2 at 3.19 and 2 at 3.35 Å)", "Si3": "2 Si at 2.43 Å, 2 Zn at 2.63 Å and 5 Sr (2 at 3.15, 1 at 3.19 and 2 at 3.32 Å)", "Si4": "1 Si at 2.43 Å, 4 Zn (2 at 2.54, 1 at 2.55 and 1 at 2.64 Å) and 4 Sr (2 at 3.23 and 2 at 3.38 Å) [1 more Sr at 3.95 Å]"}, "lowest_mixture_of_other_formulas": [{"formula": "Sr3Zn2Si4", "space_group": "C2/m", "share_of_atoms": 0.562, "formation_energy_eV_per_atom": -0.518, "structure_is_from": "Alexandria"}, {"formula": "SrZn2Si2", "space_group": "I4/mmm", "share_of_atoms": 0.312, "formation_energy_eV_per_atom": -0.361, "structure_is_by_analogy": true}, {"formula": "Si", "share_of_atoms": 0.125}], "energy_above_that_mixture_meV_per_atom": 50}, "structure": {"cell": {"a": 14.127, "b": 4.278, "c": 10.859}, "sites": [["Sr", "4c", 0.055, 0.25, 0.2471], ["Sr", "4c", 0.3011, 0.25, 0.0122], ["Zn", "4c", 0.0559, 0.25, 0.9438], ["Zn", "4c", 0.3005, 0.25, 0.3093], ["Si", "4c", 0.0318, 0.25, 0.5318], ["Si", "4c", 0.1109, 0.25, 0.7207], ["Si", "4c", 0.2827, 0.25, 0.7191], ["Si", "4c", 0.3702, 0.25, 0.5262]], "relaxed_in": "r²SCAN", "before_relaxation": {"source": "a calculated one from the Alexandria database", "space_group": "Pnma", "cell": {"a": 14.18, "b": 4.293, "c": 10.937}, "sites": [["Sr", "4c", 0.0546, 0.25, 0.2473], ["Sr", "4c", 0.3004, 0.25, 0.0137], ["Zn", "4c", 0.0571, 0.25, 0.9438], ["Zn", "4c", 0.299, 0.25, 0.3112], ["Si", "4c", 0.0342, 0.25, 0.5308], ["Si", "4c", 0.1112, 0.25, 0.7212], ["Si", "4c", 0.2834, 0.25, 0.7202], ["Si", "4c", 0.3701, 0.25, 0.5275]]}}, "notes_on_the_results": {"notes": ["No moments survive from a start with parallel spins.", "It has no gap, as the valence and conduction bands overlap, by at least 0.27 eV."]}, "run_times": {"relaxation_and_ground_state": ["The learned potential PET-MAD, first guess at the structure, which DFT may not use (32 atoms): 11 s on 4 vCPUs (AMD EPYC).", "r²SCAN single point (32 atoms, 16 k-points, spin-polarised): 68 s on 4 vCPUs (Intel Xeon).", "r²SCAN single point, 3 runs (32 atoms): from 20 s (60 k-points, light settings) to 46 s (60 k-points, spin-polarised, light settings) on 16 vCPUs (Intel Xeon), summing to 98 s.", "r²SCAN relaxation (32 atoms, 72 k-points, 6 steps): 24 s on 16 vCPUs (AMD EPYC).", "r²SCAN single point with band energies, 3 runs (32 atoms, 72 k-points): from 19 s (bands at 85 k-points) to 78 s (bands at 48 k-points) on 16 vCPUs, summing to 2.3 min.", "Together these used 75 vCPU-minutes."]}}